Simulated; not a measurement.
{"formula": "FeNiPt2", "space_group": "P4/mmm", "property": "vacancy", "of": {"defect": "Ni vacancy", "charge": 0}, "method": {"name": "r²SCAN supercell, relaxed in a fixed cell", "program": "dft", "known_error": "In 25 pure metals the vacancy's energy was 0.3 eV from the measured one on average and up to 1.1 eV off; no alloy or metallic compound was checked, and of magnetic compounds only two oxides, whose O vacancies were 0.3 and 0.9 eV too high."}, "notes": ["It is in a ferromagnetic supercell of 64 atoms that repeats every 10.6 Å.", "In the compound the chemical potential of Ni is at most its element's, and wherever it is lower, the vacancy costs less by as much.", "The values leave out spin–orbit coupling.", "The remaining notes are on the crystal's structure and ground state.", "r²SCAN can give a metal moments that are too large, or that the real one lacks, and can choose the wrong order."], "values": {"formation_energy_with_its_atom_put_in_its_element_eV": 1.33, "the_same_with_no_atom_moved_eV": 1.37, "element_as": "ferromagnetic fcc Ni (space group Fm-3m)", "change_of_net_moment_muB": -1.2}, "structure": {"cell": {"a": 3.855, "c": 3.641}, "sites": [["Fe", "1a", 0, 0, 0], ["Ni", "1c", 0.5, 0.5, 0], ["Pt", "2e", 0, 0.5, 0.5]], "relaxed_in": "r²SCAN", "starting_structure": "a calculated one from the Materials Project"}, "ground_state": {"method": "r²SCAN", "program": "dft", "energy_above_hull_meV_per_atom": 0, "magnetic_order": "ferromagnetic"}, "notes_on_the_results": {"notes": ["Relaxing moves the nearest atoms: 8 Pt by under 0.01 Å; 4 Fe by 0.05 Å inwards.", "A learned potential (PET-OMat) gave DFT its first guess, and found no other low minimum by pushing the atoms around this vacancy."]}, "run_times": {"this_property": ["The learned potential PET-OMat, relaxations of a supercell with a vacancy (63 atoms, 1 defect position): 27 s on 16 vCPUs (AMD EPYC).", "r²SCAN relaxation in a fixed cell, 2 runs (16 k-points, spin-polarised, 4 steps): 1.9 min (63 atoms) and 3.2 min (64 atoms) on 4 vCPUs (Intel Xeon).", "r²SCAN single point, 2 runs (4 atoms, spin-polarised): 6 s (256 k-points) and 23 s (3,072 k-points) on 4 vCPUs (AMD EPYC).", "r²SCAN single point (63 atoms, 16 k-points, spin-polarised): 94 s on 4 vCPUs (Intel Xeon 6975P-C).", "r²SCAN single point (63 atoms, 192 k-points, spin-polarised): 8 s on one H100 GPU.", "Together these used 36 vCPU-minutes and 8 s of an H100.", "Its runs, timed or not, include those on the perfect crystal, but not any shared ones behind its element's energy."]}}